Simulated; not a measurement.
{"formula": "RhPd12Pt3", "space_group": "P4/mmm", "property": "orbital make-up of the electronic states", "method": {"name": "r²SCAN, with Löwdin's projections of the states", "program": "our DFT code", "known_error": "In our tests on 61 crystals, our DFT code and VASP agreed within 0.05 eV on a centre and 1 point on a share nine times in ten, but another choice of orbitals often changes a share by 10 to 60% of itself, and typically moves a centre by 0.1 eV, or by 0.3 for an early metal's d and 0.7 for a metal's p."}, "notes": ["Our DFT code projects the states on free atoms' orbitals, made orthogonal by Löwdin's method, and our own script averages over energy, so counts and shares are approximate.", "A shell's centre is the mean energy of the middle 80% of its filled states, over all its element's atoms, and its marks are the means around their 10% and 90% points. Its count includes its share of the bonds, so a formally empty shell has one too.", "Energies are from the Fermi level, and states are counted down to −12 eV. A shell may have gaps between its marks, so its centre is a mean and needn't be a level. Weight in a distant band can pull a mark far out, and the centre too.", "Densities of states are of both spins, and are converged to about 5%, except beside narrow peaks and in dips. Those at the Fermi level are averaged over about 0.1 eV, so beside a steep edge they take in its tail.", "The rest of the states lies in shells that aren't named, such as most elements' outer s, or in no orbital, as between the atoms. Most metals' empty p shells aren't projected on, so their neighbours' counts and shares take in part of that weight.", "These states are calculated without spin–orbit coupling, which would split Pt 5d.", "The remaining notes are on the crystal's structure and ground state.", "The magnetic orders were compared without spin–orbit coupling, which is strong on Rh, and can change which is lowest.", "r²SCAN can give a metal moments that are too large, or that the real one lacks, and can choose the wrong order."], "structure": {"cell": {"a": 3.908, "c": 15.662}, "sites": [["Rh", "1a", 0, 0, 0], ["Pd", "1c", 0.5, 0.5, 0], ["Pd", "1d", 0.5, 0.5, 0.5], ["Pd", "2h", 0.5, 0.5, 0.2484], ["Pd", "4i", 0, 0.5, 0.1229], ["Pd", "4i", 0, 0.5, 0.3748], ["Pt", "1b", 0, 0, 0.5], ["Pt", "2g", 0, 0, 0.2498]], "relaxed_in": "r²SCAN", "starting_structure": "a calculated one from the Alexandria database"}, "values": {"filled_shells": {"Rh 4d": {"electrons_per_atom": 8.1, "centre_eV": -2.45, "lower_mark_eV": -4.9, "upper_mark_eV": -0.4}, "Pd 4d": {"electrons_per_atom": 9.2, "centre_eV": -2.73, "lower_mark_eV": -5.0, "upper_mark_eV": -0.6}, "Pt 5d": {"electrons_per_atom": 9.0, "centre_eV": -2.94, "lower_mark_eV": -5.1, "upper_mark_eV": -0.5}}, "states_at_the_fermi_level_per_eV_per_atom": 1.4, "mean_states_per_eV_per_atom_in_ranges_from_the_fermi_level": {"−1.5 to 0 eV": 1.65, "−0.3 to 0 eV": 1.71, "0 to 0.3 eV": 1.13, "0 to 1.5 eV": 0.53}, "shares_at_the_fermi_level_percent": {"Pd 4d": 68, "Pt 5d": 20, "Rh 4d": 7, "the rest": 5}, "states_at_the_fermi_level_per_eV_per_atom_of_its_element": {"Rh 4d": 1.6, "Pd 4d": 1.27, "Pt 5d": 1.47}}, "ground_state": {"method": "r²SCAN", "program": "our DFT code", "energy_above_hull_meV_per_atom": 22, "magnetic_order": "ferromagnetic"}, "notes_on_the_results": {"notes": ["Within 1.5 eV of the Fermi level the density of states, per eV and atom and averaged over about 0.1 eV, is highest (1.93) at −0.35 eV. Within 1.5 eV of the Fermi level it is lowest (0.22) at +1.40 eV."]}, "run_times": {"this_property": ["Our DFT code, r²SCAN single point with density of states (16 atoms, 243 k-points, 1,445-point k-mesh for the density of states, spin-polarised): 58 s on 16 vCPUs (AMD EPYC)."]}}